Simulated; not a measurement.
{"formula": "HfZrO4", "space_group": "P-1", "property": "a dopant's or impurity's charge states, levels and formation energy", "of": {"defect": "Au on Zr's site"}, "series": ["Guests on Zr's site in HfZrO4 (P-1)", "Au on Zr's site in different crystals"], "results": {"r²SCAN": {"method": {"name": "r²SCAN supercell at one k-point, searched from several starting structures in PBEsol, with more supplied afterwards, corrected for its size, and set against HSE06's band edges, with the energies of the states that are stable or nearly so from a larger supercell of 144 atoms", "program": "VASP 6.6.1 for the supercells and the alignment of the band edges, and our DFT code for the host's permittivities, gap in HSE06 and competing phases, with our own scripts for the search, the relaxations and the size correction", "known_error": "As it's run here, against 33 measured levels of 4d and 5d metals on a site (21 in Si or Ge), this method was 0.18 eV off on average, or 14% of the gap (35% at worst), and mostly too high, where guessing mid-gap is 26% off. Any that it didn't find in the gap (5) count as at its edge. That passed our mark. The tests of the method as it's run here weren't blind: the calculation, and our rules for which values count, were refined after results on those cases had been seen, though nothing was fitted to them. Formation energies were checked only for 8 interstitial 3d metals in Si, and were 0.43 eV (16%) from measured ones on average, and mostly too low.", "formation_energies": "They are VASP's, all lowered by 0.05 eV, which is our DFT code's difference from it on single points at a charge of −1, each with its own elements. That is because VASP's PAW files here are lighter."}, "values": {"host_band_gap_in_HSE06_eV": 5.38, "stable_charges": [1, -1, -2, -3, -5], "further_charges_may_be_stable": true, "transition_levels": [{"charges": "+1/-1", "above_valence_band_eV": 1.48, "below_conduction_band_eV": 3.9}, {"charges": "-1/-2", "above_valence_band_eV": 3.29, "below_conduction_band_eV": 2.08}, {"charges": "-2/-3", "above_valence_band_eV": 3.42, "below_conduction_band_eV": 1.96}, {"charges": "-3/-5", "above_valence_band_eV": 4.61, "below_conduction_band_eV": 0.77}], "formation_energy_with_fermi_level_at_valence_band_top_eV": {"+1": 2.24, "0": 3.98, "-1": 5.2, "-2": 8.5, "-3": 11.92, "-4": 17.18, "-5": 21.13}, "formation_energy_with_fermi_level_in_mid_gap_eV": 2.51, "growth_for_these_energies": {"favours_the_defect": "most", "chemical_potentials_from_elements_at_0_K_eV": {"Au": 0.0, "Zr": -9.04}, "in_equilibrium_with": ["elemental Au", "O₂ gas at 1000 K and 1 bar", "solid ZrO₂ from the Materials Project"]}, "unpaired_electrons": {"+1": 0, "-1": 0, "-2": 1, "-3": 0, "-5": 0}, "capture_of_a_carrier": {"charge_before": -2, "captures": "hole", "zero_phonon_line_eV": 3.3, "relaxation_energy_eV": 1.09, "mean_phonon_energy_meV": 62, "huang_rhys_factor": 17.5, "classical_barrier_to_nonradiative_capture_eV": 1.12, "emission_peak_if_radiative_eV": 2.21, "emission_width_at_300_K_eV": 0.67}}, "bader_charges": {"method": "Bader's partition of r²SCAN's density in our DFT code, on VASP's structures and spins, in units of e. They are usually much smaller than formal charges.", "by_the_cell's_charge": {"+1": {"guest": 1.7, "atom_that_it_replaces": 2.69, "nearest_neighbours": [{"element": "O", "count": 6, "mean_charge": -1.12, "in_the_perfect_crystal": -1.35}]}, "−1": {"guest": 1.23, "atom_that_it_replaces": 2.69, "nearest_neighbours": [{"element": "O", "count": 4, "mean_charge": -1.18, "in_the_perfect_crystal": -1.35}]}, "−2": {"guest": 0.92, "atom_that_it_replaces": 2.69, "nearest_neighbours": [{"element": "O", "count": 4, "mean_charge": -1.24, "in_the_perfect_crystal": -1.35}]}, "−3": {"guest": 0.41, "atom_that_it_replaces": 2.69, "nearest_neighbours": [{"element": "O", "count": 2, "mean_charge": -1.2, "in_the_perfect_crystal": -1.33}]}, "−5": {"guest": -0.47, "atom_that_it_replaces": 2.69, "nearest_neighbours": [{"element": "Hf", "count": 1, "mean_charge": 2.56, "in_the_perfect_crystal": 2.73}, {"element": "O", "count": 1, "mean_charge": -1.26, "in_the_perfect_crystal": -1.33}]}}}, "second_code": {"method": "Our DFT code repeated the stable states in r²SCAN as single points on VASP's structures and spins, with its own PAW files and its own energies of the elements. It then searched each for a lower electronic state, with the spin free and the atoms held. The structures, the band edges, any change in a larger supercell and any hydrogen-like estimate are taken from the first calculation, so those aren't checked.", "levels_above_valence_band": {"(+1/−1)": {"VASP_eV": 1.48, "dft_eV": 1.52, "difference_as_percent_of_the_gap": 0.7}, "(−1/−2)": {"VASP_eV": 3.29, "dft_eV": 3.37, "difference_as_percent_of_the_gap": 1.3}, "(−2/−3)": {"VASP_eV": 3.42, "dft_eV": 3.44, "difference_as_percent_of_the_gap": 0.4}, "(−3/−5)": {"VASP_eV": 4.61, "dft_eV": 4.59, "difference_as_percent_of_the_gap": -0.2}}, "formation_energy_from_the_elements_in_mid_gap": {"VASP_eV": 11.61, "dft_eV": 11.56, "difference_as_percent": -0.5}, "search_by_charge": {"+1": "It found no state more than 0.05 eV lower.", "−1": "It found no state more than 0.05 eV lower.", "−2": "It found no state more than 0.05 eV lower.", "−3": "It found no state more than 0.05 eV lower.", "−5": "It found no state more than 0.05 eV lower."}}, "g0w0": {"method": "Our DFT code ran G₀W₀ from r²SCAN, without spin–orbit coupling, on the host's own cell, with a k-mesh of 3×3×3, and on the defect's closed shells, with the supercell's 72 sites and one k-point. A closed shell's quasiparticle gives the level with the atoms held, and our own code corrects that for the cell's size, taking its charge as a point. VASP's energy of the relaxation that follows is added where an electron leaves, and subtracted where one arrives. A level that takes several electrons at once is the mean of its steps. These levels weren't converged in the cell's size or checked against measurements, and a d or f level can depend strongly on the functional from which G₀W₀ starts.", "host's_gap_eV": 5.74, "levels": {"(+1/−1)": {"r²SCAN's_level_as_percent_of_HSE06's_gap": 28, "no_value_in_G₀W₀": "A run gave no result."}, "(−1/−2)": {"r²SCAN's_level_as_percent_of_HSE06's_gap": 61, "G₀W₀'s_level_above_its_valence_band_eV": 3.25, "as_percent_of_its_gap": 57, "steps": [{"from_charge": -1, "to_charge": -2, "G₀W₀'s_level_with_the_atoms_held_eV": 4.45, "r²SCAN's_relaxation_energy_eV": 1.2, "change_in_a_larger_supercell_eV": -0.01}]}, "(−2/−3)": {"r²SCAN's_level_as_percent_of_HSE06's_gap": 64, "G₀W₀'s_level_above_its_valence_band_eV": 3.29, "as_percent_of_its_gap": 57, "steps": [{"from_charge": -3, "to_charge": -2, "G₀W₀'s_level_with_the_atoms_held_eV": 1.47, "r²SCAN's_relaxation_energy_eV": 1.84, "change_in_a_larger_supercell_eV": -0.02}]}}}}, "HSE06": {"method": {"name": "HSE06 supercell at one k-point, with the atoms relaxed from where r²SCAN left them after a search in PBEsol, and from the structures that were supplied afterwards, and corrected for its size, with r²SCAN's changes of energy in a larger supercell of 144 atoms", "program": "Our DFT code, after the semilocal runs in VASP 6.6.1, with our own scripts for the search, the relaxations and the size correction", "known_error": "As it's run here, against 33 measured levels of 4d and 5d metals on a site (21 in Si or Ge), this method was 0.12 eV off on average, or 10% of the gap (32% at worst), and mostly too high, where guessing mid-gap is 26% off. Any that it didn't find in the gap (6) count as at its edge. That passed our mark. The tests of the method as it's run here weren't blind: the calculation, and our rules for which values count, were refined after results on those cases had been seen, though nothing was fitted to them."}, "values": {"host_band_gap_eV": 5.45, "stable_charges": [1, -1, -2, -3, -5], "further_charges_may_be_stable": true, "transition_levels": [{"charges": "+1/-1", "above_valence_band_eV": 1.37, "below_conduction_band_eV": 4.08}, {"charges": "-1/-2", "above_valence_band_eV": 3.38, "below_conduction_band_eV": 2.07}, {"charges": "-2/-3", "above_valence_band_eV": 3.44, "below_conduction_band_eV": 2.01}, {"charges": "-3/-5", "above_valence_band_eV": 4.77, "below_conduction_band_eV": 0.68}], "capture_of_a_carrier": {"charge_before": -2, "captures": "hole", "zero_phonon_line_eV": 3.38, "relaxation_energy_eV": 1.28, "mean_phonon_energy_meV": 65, "huang_rhys_factor": 19.8, "classical_barrier_to_nonradiative_capture_eV": 0.86, "emission_peak_if_radiative_eV": 2.1, "emission_width_at_300_K_eV": 0.73}}}, "DD-RSH-CAM": {"method": {"name": "DD-RSH-CAM supercell at one k-point, with the atoms relaxed from where r²SCAN left them after a search in PBEsol, and from the structures that were supplied afterwards, and corrected for its size, with r²SCAN's changes of energy in a larger supercell of 144 atoms", "program": "Our DFT code, after the semilocal runs in VASP 6.6.1, with our own scripts for the search, the relaxations and the size correction", "known_error": "As it's run here, against 31 measured levels of 4d and 5d metals on a site (21 in Si or Ge), this method was 0.17 eV off on average, or 13% of the gap (32% at worst), and mostly too high, where guessing mid-gap is 25% off. Any that it didn't find in the gap (6) count as at its edge. That passed our mark. It gave no value for 2 more. The tests of the method as it's run here weren't blind: the calculation, and our rules for which values count, were refined after results on those cases had been seen, though nothing was fitted to them."}, "values": {"host_band_gap_eV": 6.53, "stable_charges": [1, -1, -2, -3, -5], "further_charges_may_be_stable": true, "transition_levels": [{"charges": "+1/-1", "above_valence_band_eV": 1.84, "below_conduction_band_eV": 4.68}, {"charges": "-1/-2", "above_valence_band_eV": 3.81, "below_conduction_band_eV": 2.72}, {"charges": "-2/-3", "above_valence_band_eV": 4.17, "below_conduction_band_eV": 2.35}, {"charges": "-3/-5", "above_valence_band_eV": 5.58, "below_conduction_band_eV": 0.94}], "capture_of_a_carrier": {"charge_before": -2, "captures": "hole", "zero_phonon_line_eV": 3.81, "relaxation_energy_eV": 1.4, "mean_phonon_energy_meV": 65, "huang_rhys_factor": 21.5, "classical_barrier_to_nonradiative_capture_eV": 1.03, "emission_peak_if_radiative_eV": 2.41, "emission_width_at_300_K_eV": 0.77}}}}, "agreement": "The functionals r²SCAN, HSE06 and DD-RSH-CAM agree that this defect can turn positive (a donor level) or negative (an acceptor level), and that it is stable at a charge of +1, −1, −2, −3 and −5. A level counts here however deep it is, and needn't dope the crystal. Further charges may be stable in each. Of the levels that can be compared, (−1/−2) differs most: r²SCAN, HSE06 and DD-RSH-CAM put it 61%, 62% and 58% of the way up their gaps, and differ by 4% of the gap. These results aren't independent: they share the structures that were supplied, the hybrids otherwise start from r²SCAN's structures and spins, or from each other's, and try no other charge, and r²SCAN takes HSE06's band edges.", "formation_energy_from_the_elements_in_mid_gap": {"about": "The guest comes from its element at 0 K, and any atom that it replaces returns to its own, so no compound limits their chemical potentials. The Fermi level is in the middle of HSE06's gap, and each method has its own lowest charge there. The elements have r²SCAN's structures and magnetic orders in each method, but for weak moments and moves worth under 0.05 eV, and any change that r²SCAN found in a larger supercell is added in each. Unless it's noted otherwise, the r²SCAN and rev-vdW-DF2 values are VASP's, shifted by our DFT code's difference from it on single points in r²SCAN. The HSE06 value comes from the same code and supercells as its levels, with no dispersion forces. The rev-vdW-DF2 value comes from single points in VASP on r²SCAN's structures and spins, at each charge within 0.5 eV of the lowest in r²SCAN. HSE06's and rev-vdW-DF2's formation energies haven't been checked against measurements. HSE06's value rests on elemental Zr, and a hybrid is poorly suited to a metal with partly filled d bands.", "r²SCAN": {"program": "VASP, shifted towards our DFT code", "charge": -1, "energy_eV": 11.56}, "HSE06": {"program": "our DFT code", "charge": -1, "energy_eV": 11.75, "by_charge_with_fermi_level_at_valence_band_top_eV": {"+1": 11.74, "−1": 14.47, "−2": 17.85, "−3": 21.29, "−5": 30.83}}, "rev-vdW-DF2": {"program": "VASP, shifted towards our DFT code", "charge": -1, "energy_eV": 11.05}, "agreement": {"on_the_sign": "they agree", "spread_eV": 0.7, "spread_as_percent_of_the_mean_size": 6}}, "explaining_quantities": {"about": "These are for the first supercell, and the charges that came out stable, except those whose energy is only an estimate. Each functional relaxes from the last one's structure, and stops once it's predicted to gain under 8 meV more (16 in r²SCAN, after its first step), so distances may be a few hundredths of an Å off its own minimum, or still the last one's. One k-point can split bonds that should be equal, by as much as 6% for a soft centre in a narrow gap, and so a splitting of that size doesn't show a real distortion. A guest's move off its site may be false too. Orbitals are Kohn–Sham ones at the supercell's one k-point, which misses the band edges, and count from that functional's own valence-band top with no correction for the cell's charge, so they aren't transition levels. The nearest atoms needn't all be bonded.", "host_band_edges_on_r²SCAN's_structure_with_the_mean_potentials_aligned": {"r²SCAN": {"valence_band_top_eV": 0.0, "conduction_band_bottom_eV": 4.29}, "HSE06": {"valence_band_top_eV": -0.7, "conduction_band_bottom_eV": 4.68}}, "host_static_permittivity_in_r²SCAN_principal_values": [15.5, 19.6, 21.4], "r²SCAN": {"moments_and_shares": "within VASP's atomic spheres", "nearest_atoms_of_the_replaced_atom_Å": {"O": [2.06, 2.07, 2.15, 2.16, 2.18, 2.26, 2.27]}, "by_charge": {"+1": {"no_atom_moved_in_this_functional": true, "nearest_atoms_Å": {"O": [1.99, 1.99, 2.05, 2.05, 2.09, 2.11, 2.84]}, "guest_off_its_site_Å": 0.29, "largest_move_of_a_host_atom_Å": 0.31, "the_cell's_moment_μB": 0, "highest_filled_orbital": {"eV": -0.06, "percent_on_the_guest": 0}, "lowest_empty_orbital": {"eV": 1.55, "percent_on_the_guest": 40}}, "-1": {"no_atom_moved_in_this_functional": true, "nearest_atoms_Å": {"O": [1.97, 1.98, 2.0, 2.04, 2.92, 3.02], "Hf": [3.0]}, "guest_off_its_site_Å": 0.78, "largest_move_of_a_host_atom_Å": 0.26, "the_cell's_moment_μB": 0, "highest_filled_orbital": {"eV": 0.07, "percent_on_the_guest": 9}, "lowest_empty_orbital": {"eV": 2.76, "percent_on_the_guest": 48}}, "-2": {"nearest_atoms_Å": {"O": [2.06, 2.08, 2.09, 2.24, 2.88, 2.92, 3.01]}, "guest_off_its_site_Å": 0.7, "largest_move_of_a_host_atom_Å": 0.27, "the_cell's_moment_μB": 1, "moment_on_the_guest_μB": 0.52, "highest_filled_orbital": {"eV": 1.98, "percent_on_the_guest": 49}, "lowest_empty_orbital": {"eV": 3.06, "percent_on_the_guest": 56}}, "-3": {"no_atom_moved_in_this_functional": true, "nearest_atoms_Å": {"O": [1.99, 2.01, 2.65, 2.69, 2.91], "Zr": [2.81], "Hf": [3.05]}, "guest_off_its_site_Å": 1.24, "largest_move_of_a_host_atom_Å": 0.91, "the_cell's_moment_μB": 0, "highest_filled_orbital": {"eV": 1.02, "percent_on_the_guest": 47}, "lowest_empty_orbital": {"eV": 4.52, "percent_on_the_guest": 1}}, "-5": {"nearest_atoms_Å": {"O": [2.23, 2.77, 2.83, 2.85, 2.85], "Hf": [2.66], "Zr": [2.76]}, "guest_off_its_site_Å": 1.75, "largest_move_of_a_host_atom_Å": 1.69, "the_cell's_moment_μB": 0, "highest_filled_orbital": {"eV": 2.1, "percent_on_the_guest": 34}, "lowest_empty_orbital": {"eV": 4.56, "percent_on_the_guest": 0}}}}, "HSE06": {"moments_and_shares": "Hirshfeld's and Voronoi's, in our DFT code", "nearest_atoms_of_the_replaced_atom_Å": {"O": [2.05, 2.06, 2.14, 2.16, 2.17, 2.26, 2.27]}, "by_charge": {"+1": {"nearest_atoms_Å": {"O": [1.94, 1.95, 2.02, 2.02, 2.05, 2.08, 2.87]}, "guest_off_its_site_Å": 0.29, "largest_move_of_a_host_atom_Å": 0.33, "the_cell's_moment_μB": 0, "highest_filled_orbital": {"eV": -0.08, "percent_on_the_guest": 0}, "lowest_empty_orbital": {"eV": 2.93, "percent_on_the_guest": 36}}, "-1": {"nearest_atoms_Å": {"O": [1.94, 1.97, 1.98, 2.0, 2.92, 3.02], "Hf": [3.0]}, "guest_off_its_site_Å": 0.78, "largest_move_of_a_host_atom_Å": 0.25, "the_cell's_moment_μB": 0, "highest_filled_orbital": {"eV": 0.04, "percent_on_the_guest": 7}, "lowest_empty_orbital": {"eV": 4.25, "percent_on_the_guest": 42}}, "-2": {"nearest_atoms_Å": {"O": [2.05, 2.07, 2.08, 2.23, 2.87, 2.93, 2.99]}, "guest_off_its_site_Å": 0.7, "largest_move_of_a_host_atom_Å": 0.27, "the_cell's_moment_μB": 1, "moment_on_the_guest_μB": 0.54, "highest_filled_orbital": {"eV": 2.06, "percent_on_the_guest": 41}, "lowest_empty_orbital": {"eV": 4.44, "percent_on_the_guest": 50}}, "-3": {"nearest_atoms_Å": {"O": [1.98, 1.99, 2.65, 2.68, 2.91], "Zr": [2.82], "Hf": [3.05]}, "guest_off_its_site_Å": 1.22, "largest_move_of_a_host_atom_Å": 0.89, "the_cell's_moment_μB": 0, "highest_filled_orbital": {"eV": 1.24, "percent_on_the_guest": 44}, "lowest_empty_orbital": {"eV": 5.69, "percent_on_the_guest": 1}}, "-5": {"nearest_atoms_Å": {"O": [2.21, 2.79, 2.81, 2.85, 2.86], "Hf": [2.66], "Zr": [2.77]}, "guest_off_its_site_Å": 1.73, "largest_move_of_a_host_atom_Å": 1.68, "the_cell's_moment_μB": 0, "highest_filled_orbital": {"eV": 2.49, "percent_on_the_guest": 34}, "lowest_empty_orbital": {"eV": 5.73, "percent_on_the_guest": 0}}}}, "DD-RSH-CAM": {"moments_and_shares": "Hirshfeld's and Voronoi's, in our DFT code", "nearest_atoms_of_the_replaced_atom_Å": {"O": [2.05, 2.06, 2.13, 2.15, 2.16, 2.26, 2.28]}, "by_charge": {"+1": {"nearest_atoms_Å": {"O": [1.93, 1.94, 2.0, 2.01, 2.04, 2.08, 2.88]}, "guest_off_its_site_Å": 0.29, "largest_move_of_a_host_atom_Å": 0.35, "the_cell's_moment_μB": 0, "highest_filled_orbital": {"eV": -0.08, "percent_on_the_guest": 0}, "lowest_empty_orbital": {"eV": 4.05, "percent_on_the_guest": 36}}, "-1": {"nearest_atoms_Å": {"O": [1.93, 1.96, 1.98, 1.99, 2.93, 3.04], "Hf": [3.01]}, "guest_off_its_site_Å": 0.8, "largest_move_of_a_host_atom_Å": 0.26, "the_cell's_moment_μB": 0, "highest_filled_orbital": {"eV": 0.04, "percent_on_the_guest": 3}, "lowest_empty_orbital": {"eV": 5.41, "percent_on_the_guest": 42}}, "-2": {"nearest_atoms_Å": {"O": [2.05, 2.08, 2.09, 2.23, 2.85, 2.94, 2.98]}, "guest_off_its_site_Å": 0.68, "largest_move_of_a_host_atom_Å": 0.27, "the_cell's_moment_μB": 1, "moment_on_the_guest_μB": 0.56, "highest_filled_orbital": {"eV": 1.81, "percent_on_the_guest": 38}, "lowest_empty_orbital": {"eV": 5.61, "percent_on_the_guest": 51}}, "-3": {"nearest_atoms_Å": {"O": [1.98, 2.0, 2.66, 2.66, 2.88], "Zr": [2.83], "Hf": [3.07]}, "guest_off_its_site_Å": 1.19, "largest_move_of_a_host_atom_Å": 0.85, "the_cell's_moment_μB": 0, "highest_filled_orbital": {"eV": 1.42, "percent_on_the_guest": 45}, "lowest_empty_orbital": {"eV": 6.78, "percent_on_the_guest": 1}}, "-5": {"nearest_atoms_Å": {"O": [2.21, 2.76, 2.81, 2.86, 2.88], "Hf": [2.67], "Zr": [2.76]}, "guest_off_its_site_Å": 1.72, "largest_move_of_a_host_atom_Å": 1.65, "the_cell's_moment_μB": 0, "highest_filled_orbital": {"eV": 2.94, "percent_on_the_guest": 35}, "lowest_empty_orbital": {"eV": 6.82, "percent_on_the_guest": 0}}}}}, "structure": {"host": {"relaxed_in": "r²SCAN", "relaxed_by": "our DFT code", "cell": {"a": 5.133, "b": 5.204, "c": 5.312, "alpha": 89.89, "beta": 80.57, "gamma": 89.85}, "sites": [["Hf", "2i", 0.2229, 0.4587, 0.2084], ["Zr", "2i", 0.2246, 0.0427, 0.7095], ["O", "2i", 0.0505, 0.7554, 0.9784], ["O", "2i", 0.052, 0.7403, 0.4782], ["O", "2i", 0.4289, 0.167, 0.3435], ["O", "2i", 0.4318, 0.3345, 0.8447]], "starting_structure": "an ordered model of a disordered alloy, made by putting other elements into a structure from the Materials Project or the Crystallography Open Database and relaxing it with the learned potential PET-OMat"}, "defect_in_r²SCAN": {"supercell_vectors_Å": [[-6.006, 5.199, -5.218], [-6.042, -5.209, -5.214], [-3.35, 0.023, 10.493]], "the_16_nearest_atoms_from_the_guest_by_charge_Å": {"+1": [["O", 0.69, 0.81, -1.68], ["O", 1.75, -0.95, -0.05], ["O", -1.09, -1.44, -0.97], ["O", 1.0, 1.54, 0.92], ["O", -1.6, 1.17, -0.65], ["O", -0.74, -1.19, 1.58], ["O", -1.37, 1.37, 2.08], ["Zr", 2.46, -0.34, -2.01], ["Hf", -0.54, 2.34, -2.38], ["Hf", -2.31, -2.46, 0.7], ["O", 1.18, -1.82, -2.68], ["Zr", -2.83, -0.36, -1.98], ["Hf", -2.28, 2.71, 0.74], ["O", -3.5, -1.01, -0.09], ["Hf", 0.29, 2.27, 2.88], ["O", 3.47, 1.24, -0.77]], "-1": [["O", 0.86, 1.77, -0.08], ["O", 1.5, -0.94, -0.89], ["O", -1.02, -1.56, 0.71], ["O", -1.42, 1.09, 0.96], ["O", 0.39, 0.7, -2.81], ["Hf", 0.17, 2.3, 1.93], ["O", -1.55, -1.67, -1.97], ["O", 1.32, 0.74, 2.61], ["O", -2.1, 1.31, -1.82], ["O", 1.83, -1.93, 1.63], ["Zr", -2.14, -0.42, 2.37], ["Zr", 2.04, -0.34, -2.9], ["Hf", 0.12, -3.03, 1.92], ["Hf", -2.57, -2.57, -0.32], ["Hf", -2.52, 2.62, -0.32], ["Hf", 2.6, -2.57, -0.27]], "-2": [["O", 0.86, 1.87, 0.02], ["O", 1.59, -1.0, -0.9], ["O", -1.07, -1.57, 0.88], ["O", -1.52, 1.21, 1.11], ["O", 0.4, 0.71, -2.76], ["O", -1.53, -1.64, -1.88], ["O", -2.07, 1.33, -1.73], ["Hf", 0.18, 2.3, 1.97], ["O", 1.34, 0.77, 2.7], ["O", 1.85, -1.9, 1.72], ["Zr", -2.11, -0.37, 2.43], ["Zr", 2.06, -0.34, -2.82], ["Hf", 0.12, -2.98, 2.0], ["Hf", -2.55, -2.53, -0.21], ["Hf", -2.48, 2.63, -0.22], ["O", 0.86, -3.56, 0.07]], "-3": [["O", -0.04, 1.95, 0.4], ["O", 0.35, -1.67, -1.06], ["O", -1.89, -1.43, 1.18], ["O", -0.45, 0.83, -2.52], ["Zr", 1.15, -0.31, -2.55], ["O", 0.99, -1.84, 2.02], ["Hf", 1.73, -2.5, 0.11], ["O", 2.39, 1.38, -1.32], ["O", -2.4, 1.38, 1.45], ["O", 0.46, 0.86, 2.99], ["O", -2.44, -1.52, -1.61], ["Hf", 1.75, 2.84, 0.11], ["O", 2.84, 1.26, 1.32], ["Hf", -0.75, 2.37, 2.29], ["Zr", 2.17, -0.28, 2.71], ["O", 2.87, -1.36, -1.54]], "-5": [["O", -0.56, 2.15, 0.14], ["Hf", 1.2, -2.37, -0.19], ["Zr", 0.66, -0.21, -2.67], ["O", 0.63, -1.88, 1.94], ["O", -0.87, 1.01, -2.49], ["O", 0.0, -2.07, -1.95], ["O", -2.33, -1.33, 0.95], ["O", -0.02, 0.93, 2.73], ["O", 1.99, 1.51, -1.54], ["Zr", 1.74, -0.16, 2.43], ["O", 2.5, 1.42, 1.14], ["Hf", 1.27, 2.91, -0.09], ["O", 2.9, -1.22, 0.87], ["O", 2.47, -1.25, -1.74], ["Hf", -1.2, 2.48, 2.02], ["O", -2.88, 1.5, 1.2]]}}}, "notes": {"on all the methods": ["Charges from +1 to −5 were calculated, in a supercell of 72 atoms whose images lie 9.5 Å apart. There, at one mean-value k-point, away from Γ, VASP relaxed 117 defect structures with PBEsol, and then, with r²SCAN, the best at each charge that the defect held. A relaxation stops, often at its first step in the second functional, once it is predicted to gain under 4 meV more in the first or 8 meV in the second (16 after its first step), and that gain is counted. One that runs out of steps may have up to 50 meV left. The size correction (after Kumagai and Oba) uses a static permittivity of 16 to 21 by axis. Of the structures in PBEsol, 60 began from random distortions, at charges of +1, 0, −1, −2 and −3. Where PBEsol left other forms near the best there, the lowest few were relaxed in r²SCAN too. Last, nine in PBEsol began from the best structure of a nearby charge. That stage found no clearly lower state that is counted. After all that, three more structures were supplied, since other runs of ours suggested a lower state or a further stable charge. At −5 there was one that we had relaxed from the same defect's structure in a like crystal. At −3 and −4 there were two that we had relaxed from the structure that was supplied at the next charge. Each was relaxed in r²SCAN in the first supercell and, if it was sound there, in the larger one, which decides. That lowered r²SCAN's own state by 0.35 eV at −3. At −4 and −5 it gave the only state that the defect holds by itself in r²SCAN. This study's search in PBEsol hadn't reached −4 and −5.", "Only the nearest neighbours are listed, so longer bonds may be left out.", "Every value leaves out spin–orbit coupling, which in r²SCAN hardly changes the host's gap. It is strong in the 5d shell of Au, so any level or spin that involves that shell is less sure.", "The host was relaxed with its symmetry kept. On a coarser k-mesh that both codes took, VASP's gap with the supercell's PAW files differs from our DFT code's in HSE06 by −0.027 eV (−0.5%), and in DD-RSH-CAM by −0.047 eV (−0.7%). The conduction-band bottom is set by our DFT code's gap, so depths below it from VASP's cells would change by as much against VASP's own.", "DD-RSH-CAM's share of exact exchange comes from the electronic permittivity in r²SCAN, and wasn't made self-consistent. Fitted to the screening in the random-phase approximation on r²SCAN's bands, its inverse range is 1.49 Å⁻¹.", "The search can still miss a lower structure. In 91 settled defects of a random sample, twelve further random starting structures at each charge that they held lowered the least energy at some Fermi level by over 0.1 eV in 11, in r²SCAN's first supercell. The median of those falls was 0.4 eV (17% of the gap), and the largest 1.9 eV. Counting unstable charges too, 27 of 424 states fell by over 0.1 eV. This record's values include no such further random structures.", "To scale any error here, 0.1 eV is 1.9% of this crystal's gap in HSE06. The tests and other runs of ours that the methods' notes cite mostly used earlier builds of the programs."], "on r²SCAN": ["Aligned by the mean electrostatic potential, HSE06's valence-band top lies 0.70 eV below r²SCAN's, and its conduction-band bottom 0.39 eV above r²SCAN's, whose gap is 4.29 eV with the supercell's settings. Unless it is said below, a deep level stays put while those edges move, so its depth changes by that edge's shift.", "With r²SCAN, VASP also relaxed the states that are stable or nearly so in a larger supercell, of 144 atoms whose images lie 12.4 Å apart, and corrected them likewise. That changed their energies by +0.04 eV at +1, +0.05 eV at 0, +0.03 eV at −1, +0.02 eV at −2, 0.00 eV at −3, −0.04 eV at −4 and −0.14 eV at −5. The results include those changes, while the structures and the relaxation that follows a capture are the first cell's. Any other charge takes the change of the nearest one that was repeated. Counting from the valence-band top, the first cell alone gave (+1/−1) at 1.49 eV; (−1/−2) at 3.31 eV; (−2/−3) at 3.44 eV; (−3/−5) at 4.68 eV.", "The level (+1/−1) takes more than one electron at once (negative U), and there the charge 0 lies 0.26 eV higher. The level (−3/−5) takes more than one electron at once (negative U), and there the charge −4 lies 0.66 eV higher.", "At a charge of −1, it has 4 O at 1.97 to 2.04 Å, where Zr had 7 O at 2.05 to 2.27 Å (of which 3 O are now 2.92 to 3.07 Å away), and lies 0.8 Å off the site. At a charge of −2, with one unpaired electron and 53% of the atoms' spin on one Au, it has 4 O at 2.06 to 2.24 Å, where Zr had 7 O at 2.05 to 2.27 Å (of which 3 O are now 2.88 to 3.01 Å away), and lies 0.7 Å off the site. At a charge of +1, it has 6 O at 1.99 to 2.11 Å, where Zr had 7 O at 2.05 to 2.27 Å (of which 1 O is now 2.84 Å away), and lies 0.3 Å off the site. At a charge of −3, it has 2 O at 2.00 Å, where Zr had 7 O at 2.05 to 2.27 Å (of which 5 O are now 2.65 to 3.56 Å away), and lies 1.2 Å off the site, and one O atom has moved 0.9 Å off its site. At a charge of −5, it has 1 O at 2.23 Å and 1 Hf at 2.66 Å, where Zr had 7 O at 2.05 to 2.27 Å (of which 6 O are now 2.83 to 4.10 Å away), and lies 1.7 Å off the site, and one O atom has moved 1.7 Å away from the defect's site.", "At a charge of −2 the defect can capture a hole from the valence-band top, which frees 3.30 eV. The atoms then move, by 2.2 amu^½ Å in mass-weighted distance, and give 1.09 eV to phonons, so the emission peaks at 2.21 eV. Of that relaxation, 0.30 eV is the correction for the cell's size, mostly for the ions' polarisation beyond it. The motion and its forces are only those within the cell. By the forces that set off that motion, the phonons' mean energy is 62 meV, and so the Huang–Rhys factor is 18. That makes the band 0.61 eV wide at half its height in the cold, and 0.67 eV at 300 K. The two states' parabolas cross 1.1 eV up, which is the classical barrier to capture without light. Any error in HSE06's gap passes into these energies. Stiff modes rule the phonons' mean energy, so the Huang–Rhys factor is a lower bound. This isn't the light of a transition within Au's own d or f shells, which wasn't calculated. The hole is taken from its band's edge, though by this method it first traps itself in this crystal, by 0.35 eV, which would lower the zero-phonon line by as much. In our tests of an earlier version of this method in GaN, emission peaks were 0.15 to 0.9 eV too low, or 4 to 26% of its gap.", "At a charge of +1 at least one starting structure didn't settle, or moved atoms too far out for this cell, and is left out. Where Au has a partly filled d or f shell, its levels are less sure, since r²SCAN misplaces such a shell. At a charge of −5 the correction for the cell's size is 2.7 eV. It takes the charge as a point, and hasn't been tested here at so high a charge, so what rests on that state is less sure than usual. The study stops at a charge of −5, though the defect may have room for more electrons. So a level may be missing, and the formation energy too high where the Fermi level is high.", "O₂ is taken as no richer than at 1000 K and 1 bar, and all else is at 0 K. With the Fermi level less than 1.41 eV below the conduction-band bottom its energy is below zero, so it would form until it had pushed the Fermi level back.", "The size correction reaches 2.7 eV in the first supercell, so the energy at a charge of −4 and −5 is less sure. The charge −2 is stable by only 0.06 eV, which is within this method's error, so it may not be stable at all. HSE06 often makes so wide a gap too narrow, by a few tenths of an eV or, in the widest, by over 2 eV, so levels may lie further from one edge or both than is given, and one just inside the true gap may be missed. The edges' error also passes into the formation energies of charged states, and of those with a shallow or localised carrier.", "The chemical potentials rest on energies at 0 K in r²SCAN, by our DFT code, of the elements, the host and any competing phases, each relaxed within its symmetry and searched for lower magnetic states in small cells. Those phases were picked from lists of known and predicted crystals by earlier calculations and learned potentials' estimates, so one may have been missed. Unmeasured cells that seem to be only the host with a little of the guest weren't counted."], "on HSE06": ["Our DFT code then relaxed the perfect cell and eight of the defect's structures in HSE06, on the same lattice. The perfect cell's atoms moved by up to 0.02 Å, which gained 0.10 eV, and the defect's structures were given the same moves beforehand. The valence-band top and the gap of 5.45 eV are HSE06's by our DFT code for the crystal's own cell, whose atoms were relaxed likewise, but on a k-mesh and with its symmetry kept. That widened the gap by 0.07 eV.", "At each structure's end our DFT code searched for a lower electronic state, with the net spin free. The atoms were held in that search, so it can miss a state that is lower only once they have moved. For the states that count it found none more than 0.03 eV lower.", "Last, this hybrid relaxed the defect straight from each supplied structure. At −3, −4 and −5 that gave the state that counts, whose gain on relaxing is from there.", "With r²SCAN, VASP also relaxed the states that are stable or nearly so in a larger supercell, of 144 atoms whose images lie 12.4 Å apart, and corrected them likewise. That changed their energies by +0.04 eV at +1, +0.05 eV at 0, +0.03 eV at −1, +0.02 eV at −2, 0.00 eV at −3, −0.04 eV at −4 and −0.14 eV at −5. HSE06 wasn't run in that cell, and its energies at those charges are given the same changes. Any other charge takes the change of the nearest one that was repeated.", "As the Fermi level rises through the gap, the defect's charge goes from +1 to −1, then −2, then −3, then −5. (+1/−1) lies 1.37 eV above the valence-band top and 4.08 eV below the conduction-band bottom. It takes more than one electron at once (negative U), and there the charge 0 lies 0.32 eV higher. (−1/−2) lies 3.38 eV above the valence-band top and 2.07 eV below the conduction-band bottom. (−2/−3) lies 3.44 eV above the valence-band top and 2.01 eV below the conduction-band bottom. (−3/−5) lies 4.77 eV above the valence-band top and 0.68 eV below the conduction-band bottom. It takes more than one electron at once (negative U), and there the charge −4 lies 0.72 eV higher.", "Counting from the valence-band top, the study from r²SCAN's energies, in HSE06's gap of 5.38 eV on r²SCAN's structure, has (+1/−1) at 1.48 eV; (−1/−2) at 3.30 eV; (−2/−3) at 3.42 eV; (−3/−5) at 4.61 eV.", "At a charge of −1, it has 4 O at 1.94 to 2.00 Å, where Zr had 7 O at 2.04 to 2.27 Å (of which 3 O are now 2.92 to 3.04 Å away), and lies 0.8 Å off the site. At a charge of −2, with one unpaired electron and 53% of the atoms' spin on one Au, it has 4 O at 2.05 to 2.23 Å, where Zr had 7 O at 2.04 to 2.27 Å (of which 3 O are now 2.87 to 2.99 Å away), and lies 0.7 Å off the site. At a charge of +1, it has 6 O at 1.94 to 2.08 Å, where Zr had 7 O at 2.04 to 2.27 Å (of which 1 O is now 2.87 Å away), and lies 0.3 Å off the site. At a charge of −3, it has 2 O at 1.99 Å, where Zr had 7 O at 2.04 to 2.27 Å (of which 5 O are now 2.65 to 3.54 Å away), and lies 1.2 Å off the site, and one O atom has moved 0.9 Å off its site. At a charge of −5, it has 1 O at 2.21 Å and 1 Hf at 2.66 Å, where Zr had 7 O at 2.04 to 2.27 Å (of which 6 O are now 2.81 to 4.08 Å away), and lies 1.7 Å off the site, and one O atom has moved 1.7 Å away from the defect's site.", "The defect's own relaxation in HSE06 gained 0.05 eV at +1, 0.02 eV at 0, 0.02 eV at −1, 0.01 eV at −2, 0.02 eV at −3, 0.02 eV at −4 and 0.03 eV at −5.", "At a charge of −2 the defect can capture a hole from the valence-band top, which frees 3.38 eV. The atoms then move, by 2.2 amu^½ Å in mass-weighted distance, and give 1.28 eV to phonons, so the emission peaks at 2.10 eV. Of that relaxation, 0.32 eV is the correction for the cell's size, mostly for the ions' polarisation beyond it. The motion and its forces are only those within the cell. By the forces that set off that motion, the phonons' mean energy is 65 meV, and so the Huang–Rhys factor is 20. That makes the band 0.68 eV wide at half its height in the cold, and 0.73 eV at 300 K. The two states' parabolas cross 0.86 eV up, which is the classical barrier to capture without light. Any error in HSE06's gap passes into these energies. Stiff modes rule the phonons' mean energy, so the Huang–Rhys factor is a lower bound. This isn't the light of a transition within Au's own d or f shells, which wasn't calculated. This hybrid's light, as it's calculated here, wasn't checked against measurement.", "At a charge of +1 at least one starting structure didn't settle, or moved atoms too far out for this cell, and is left out. Where Au has a partly filled d or f shell, its levels are less sure, since its starting structures and spins come mostly from semilocal functionals, and a hybrid too can misplace such a shell. At a charge of −5 the correction for the cell's size is 2.8 eV. It takes the charge as a point, and hasn't been tested here at so high a charge, so what rests on that state is less sure than usual. The study stops at a charge of −5, though the defect may have room for more electrons. So a level may be missing where the Fermi level is high.", "The charge −2 is stable by only 0.03 eV, which is within this method's error, so it may not be stable at all. HSE06 often makes so wide a gap too narrow, by a few tenths of an eV or, in the widest, by over 2 eV, so levels may lie further from one edge or both than is given, and one just inside the true gap may be missed."], "on DD-RSH-CAM": ["Our DFT code then relaxed the perfect cell and eight of the defect's structures in DD-RSH-CAM, on the same lattice. The perfect cell's atoms moved by up to 0.06 Å, which gained 0.20 eV, and the defect's structures were given the same moves beforehand. The valence-band top and the gap of 6.53 eV are DD-RSH-CAM's by our DFT code for the crystal's own cell, whose atoms were relaxed likewise, but on a k-mesh and with its symmetry kept. That widened the gap by 0.14 eV. DD-RSH-CAM's share of exact exchange falls from 100% at short range to 21% at long range, which is the inverse of the crystal's electronic permittivity, and is half way between at 0.3 Å. Where a band edge is made of d levels whose shell isn't full, DD-RSH-CAM's gap can be far too wide: by 1 to 3 eV in the monoxides from MnO to NiO (Liu et al., 2020, J. Phys.: Condens. Matter 32, 015502). In our tests it is 0.7 eV too wide in TiO₂, whose shell is empty, and in LiCoO₂, whose cobalt has no moment, it is 6.5 eV where HSE06 gives 4.2.", "At each structure's end our DFT code searched for a lower electronic state, with the net spin free. The atoms were held in that search, so it can miss a state that is lower only once they have moved. For the states that count it found none more than 0.03 eV lower.", "Last, this hybrid relaxed the defect straight from each supplied structure. At −3, −4 and −5 that gave the state that counts, whose gain on relaxing is from there.", "With r²SCAN, VASP also relaxed the states that are stable or nearly so in a larger supercell, of 144 atoms whose images lie 12.4 Å apart, and corrected them likewise. That changed their energies by +0.04 eV at +1, +0.05 eV at 0, +0.03 eV at −1, +0.02 eV at −2, 0.00 eV at −3, −0.04 eV at −4 and −0.14 eV at −5. DD-RSH-CAM wasn't run in that cell, and its energies at those charges are given the same changes. Any other charge takes the change of the nearest one that was repeated.", "As the Fermi level rises through the gap, the defect's charge goes from +1 to −1, then −2, then −3, then −5. (+1/−1) lies 1.84 eV above the valence-band top and 4.68 eV below the conduction-band bottom. It takes more than one electron at once (negative U), and there the charge 0 lies 0.26 eV higher. (−1/−2) lies 3.81 eV above the valence-band top and 2.72 eV below the conduction-band bottom. (−2/−3) lies 4.17 eV above the valence-band top and 2.35 eV below the conduction-band bottom. (−3/−5) lies 5.58 eV above the valence-band top and 0.94 eV below the conduction-band bottom. It takes more than one electron at once (negative U), and there the charge −4 lies 0.71 eV higher.", "Counting from the valence-band top, the study from r²SCAN's energies, in HSE06's gap of 5.4 eV, has (+1/−1) at 1.48 eV; (−1/−2) at 3.30 eV; (−2/−3) at 3.42 eV; (−3/−5) at 4.61 eV. That puts (+1/−1) 3.90 eV, (−1/−2) 2.08 eV, (−2/−3) 1.96 eV and (−3/−5) 0.77 eV below HSE06's conduction-band bottom.", "At a charge of −1, it has 4 O at 1.93 to 1.99 Å, where Zr had 7 O at 2.04 to 2.28 Å (of which 3 O are now 2.93 to 3.06 Å away), and lies 0.8 Å off the site. At a charge of −2, with one unpaired electron and 54% of the atoms' spin on one Au, it has 4 O at 2.05 to 2.23 Å, where Zr had 7 O at 2.04 to 2.28 Å (of which 3 O are now 2.85 to 2.98 Å away), and lies 0.7 Å off the site. At a charge of +1, it has 6 O at 1.93 to 2.08 Å, where Zr had 7 O at 2.04 to 2.28 Å (of which 1 O is now 2.88 Å away), and lies 0.3 Å off the site. At a charge of −3, it has 2 O at 1.99 Å, where Zr had 7 O at 2.04 to 2.28 Å (of which 5 O are now 2.66 to 3.51 Å away), and lies 1.2 Å off the site, and one O atom has moved 0.8 Å off its site. At a charge of −5, it has 1 O at 2.21 Å and 1 Hf at 2.67 Å, where Zr had 7 O at 2.04 to 2.28 Å (of which 6 O are now 2.81 to 4.06 Å away), and lies 1.7 Å off the site, and one O atom has moved 1.7 Å away from the defect's site.", "The defect's own relaxation in DD-RSH-CAM gained 0.08 eV at +1, 0.04 eV at 0, 0.04 eV at −1, 0.03 eV at −2, 0.09 eV at −3, 0.11 eV at −4 and 0.12 eV at −5.", "At a charge of −2 the defect can capture a hole from the valence-band top, which frees 3.81 eV. The atoms then move, by 2.6 amu^½ Å in mass-weighted distance, and give 1.40 eV to phonons, so the emission peaks at 2.41 eV. Of that relaxation, 0.31 eV is the correction for the cell's size, mostly for the ions' polarisation beyond it. The motion and its forces are only those within the cell. By the forces that set off that motion, the phonons' mean energy is 65 meV, and so the Huang–Rhys factor is 21. That makes the band 0.71 eV wide at half its height in the cold, and 0.77 eV at 300 K. The two states' parabolas cross 1.0 eV up, which is the classical barrier to capture without light. Any error in DD-RSH-CAM's gap passes into these energies. Stiff modes rule the phonons' mean energy, so the Huang–Rhys factor is a lower bound. This isn't the light of a transition within Au's own d or f shells, which wasn't calculated. This hybrid's light, as it's calculated here, wasn't checked against measurement.", "At a charge of +1 at least one starting structure didn't settle, or moved atoms too far out for this cell, and is left out. Where Au has a partly filled d or f shell, its levels are less sure, since its starting structures and spins come mostly from semilocal functionals, and a hybrid too can misplace such a shell. At a charge of −5 the correction for the cell's size is 3.0 eV. It takes the charge as a point, and hasn't been tested here at so high a charge, so what rests on that state is less sure than usual. The study stops at a charge of −5, though the defect may have room for more electrons. So a level may be missing where the Fermi level is high."]}, "run_times": ["HSE06 single point, with a search for lower states, in our DFT code, 2 runs (72 atoms): 185 to 518 s each on 8 vCPUs (AMD EPYC).", "HSE06 relaxation, with a search for lower states, in our DFT code, 6 runs (72 atoms): 307 to 1,686 s each on 8 vCPUs (AMD EPYC, Intel Xeon).", "HSE06 band edges of the host in our DFT code (12 atoms): 26 s on 16 vCPUs (AMD EPYC).", "HSE06 relaxation of the host's own cell in our DFT code (12 atoms): 180 s on 8 vCPUs (Intel Xeon).", "HSE06 band edges of the host in our DFT code (12 atoms): 40 s on 8 vCPUs (AMD EPYC).", "DD-RSH-CAM single point, with a search for lower states, in our DFT code, 2 runs (72 atoms): 261 to 738 s each on 8 vCPUs (AMD EPYC).", "DD-RSH-CAM relaxation, with a search for lower states, in our DFT code, 6 runs (72 atoms): 609 to 4,113 s each on 8 vCPUs (AMD EPYC, Intel Xeon).", "DD-RSH-CAM band edges of the host in our DFT code (12 atoms): 32 s on 16 vCPUs (AMD EPYC).", "DD-RSH-CAM relaxation of the host's own cell in our DFT code (12 atoms): 278 s on 8 vCPUs (Intel Xeon).", "DD-RSH-CAM band edges of the host in our DFT code (12 atoms): 132 s on 8 vCPUs (AMD EPYC).", "HSE06 relaxation, with a search for lower states, in our DFT code, 3 runs (72 atoms): 20 to 32 s each on one H100.", "DD-RSH-CAM relaxation, with a search for lower states, in our DFT code, 3 runs (72 atoms): 33 to 67 s each on one H100.", "HSE06 single point of a reference in our DFT code, 2 runs (1 to 2 atoms): 15 to 41 s each on 8 vCPUs (AMD EPYC).", "r²SCAN single point, with a search for lower states, in our DFT code, 6 runs (72 atoms): 38 to 200 s each on 8 vCPUs (AMD EPYC, AMD EPYC 9755, Intel Xeon).", "r²SCAN single point of a reference in our DFT code, 2 runs (1 to 2 atoms): 7 to 8 s each on 8 vCPUs (AMD EPYC, Intel Xeon).", "G₀W₀ of the host in our DFT code (12 atoms): 14 s on 16 vCPUs (AMD EPYC).", "G₀W₀ of a doped supercell in our DFT code, 3 runs (72 atoms): 56 to 211 s each on 16 vCPUs (AMD EPYC, Intel Xeon)."]}